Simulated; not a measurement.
{"step": "CH3NCH2* + O* → CH3NCH* + OH*", "face": "Mo(110)", "about": "Part of a network of reactions for the thermal atomic layer deposition of Mo on itself. The slab was cut from the crystal at rev-vdW-DF2's lattice (a = 3.149 Å), and is 6.7 Å thick, with its lowest 50% of atoms held. In rev-vdW-DF2's tests of this slab with Cl, CO and an adatom, a finer k-mesh than the energies' moved an energy of adsorption by up to 0.03 eV (1.5%), a wider cell (where the site was the same) by 0.02 eV (0.8%), and more held layers by 0.02 eV (0.9%), where the percentages are of those energies' mean size. ", "method": "Plane-wave PAW DFT in our DFT code. rev-vdW-DF2 made the structures and vibrations, from starts that learned potentials proposed, and r²SCAN+rVV10, optB88-vdW and RPBE are single points on those structures. optB88-vdW is close kin to rev-vdW-DF2, so their agreement shows little, and RPBE has no dispersion, so it binds large fragments too weakly. A star marks what is adsorbed. Each fragment is alone in its cell on a clean face, where a film that grows is crowded and rough. Energies are electronic, with no zero-point energy unless they say so. The slab is Mo64, with its lowest 32 atoms held, in a cell of 1.12 nm² by 22.5 Å, with a dipole correction. Its k-mesh is 2×2 shifted for structures and 3×3 for energies, which are extrapolated from a Gaussian smearing of 0.2 eV. Each energy had a search for lower electronic states. rev-vdW-DF2's also tested for a magnet, and the other methods have spin only where it found one. Wavenumbers are with the slab held still, so by the reduced mass the stretch of a bond to one of its atoms is too low, by up to about half where that atom is much the lighter. Reactants and products are each at their lowest found, and apart, from runs that aren't among those timed here. Atoms count as bonded within 1.22 times the sum of their covalent radii plus 0.1 Å, and hollows of different stacking aren't told apart.", "search": "The learned potential PET-MAD began 18 scans and 40 guesses with the bonds half made, and refined the lowest, which it also tried at 24 other places. Another learned potential climbed from 32 copies of the lowest tops. DFT tried 4 of the lowest paths, and a lower one may exist. Moves between sites and conformers are taken to be faster than the step. One calculator jumped between all these structures, which is the likely cause of any warning on its trajectory's energy.", "known_errors": ["Against 15 barriers of small molecules on Ru, Rh, Ir and NiAl, derived from measurements (three are those of functionals that match molecular beams, one of them RPBE), the mean absolute error was 0.41 eV (46% of the mean size) in rev-vdW-DF2, 0.50 (55%) in r²SCAN+rVV10, 0.35 (39%) in optB88-vdW and 0.16 (18%) in RPBE. On average rev-vdW-DF2 put the 7 from the gas 0.56 eV (77%) too low, the 5 splittings on the surface 0.29 eV (31%) too low and the 3 recombinations 0.28 eV (22%) too high. In rev-vdW-DF2, 29 differences between them of over 0.2 eV (0.87 on average) were 58% off, and 86% had the right sign. So rev-vdW-DF2 missed our pass mark (0.2 eV and 25%, with differences under 50% off and 85% right in sign). RPBE met it. Trends between faces are barely tested. No measured case had a halogen, a precursor or a large ligand, or was on Mo or a silicide.", "A random 162 steps were searched again on PET-MAD alone, about three times as hard and from another seed. In rev-vdW-DF2 its top was over 0.1 eV lower (about 14% of a typical barrier) in 24, and that much higher in 11. Only 10 of the lower ones were converged saddles that lead to the products, and those were at most 0.5 eV lower.", "As a test of the program alone, VASP made r²SCAN+rVV10 single points on the same structures for 1099 steps of smaller fragments without spin. Its barriers differed from our DFT code's by a mean 0.004 eV (0.6% of their mean size), and by at most 0.03."], "outcome": "The top is a saddle that was converged on DFT's forces, with a negative curvature along its mode. DFT relaxations from its two sides gave the structures before and after it. Those could stop at 0.05 eV/Å, so either may be a shelf and no true minimum.", "top_above_the_reactants_eV": {"rev-vdW-DF2": 1.51, "r²SCAN+rVV10": 1.56, "optB88-vdW": 1.57, "RPBE": 1.58, "range": "0.07 eV, 5% of their mean size (0.06 eV without RPBE)"}, "reaction_energy_eV": {"rev-vdW-DF2": 0.47, "r²SCAN+rVV10": 0.42, "optB88-vdW": 0.5, "RPBE": 0.51, "range": "0.09 eV, 19% of their mean size (0.08 eV without RPBE)", "signs": "agree"}, "rates": {"about": "By transition-state theory, at kT/h over the highest in free energy of the top and the two sides, with no tunnelling, diffusion or count of equivalent paths. Where two fragments meet, a constant is per site, and is to be multiplied by both coverages. The adsorbate's atoms vibrate harmonically on a rigid slab, with imaginary modes and those under 50 cm⁻¹ raised to that, which understates the entropy of what is loosely bound.", "°C": [200, 300, 400], "forward": {"rev-vdW-DF2_zero_point_change_to_the_top_eV": -0.1, "rev-vdW-DF2_prefactor_over_the_top_at_300_°C_per_s": "6.2e+12", "log10_rate_constant_per_s": {"rev-vdW-DF2": [-2.3, 0.4, 2.3], "r²SCAN+rVV10": [-2.8, -0.1, 1.9], "optB88-vdW": [-2.9, -0.1, 1.8], "RPBE": [-3.0, -0.2, 1.8], "range": [0.7, 0.6, 0.5], "range_without_RPBE": [0.6, 0.5, 0.5]}}, "backward": {"rev-vdW-DF2_zero_point_change_to_the_top_eV": -0.11, "rev-vdW-DF2_prefactor_over_the_top_at_300_°C_per_s": "2.6e+12", "log10_rate_constant_per_s": {"rev-vdW-DF2": [2.5, 4.3, 5.5], "r²SCAN+rVV10": [1.4, 3.3, 4.7], "optB88-vdW": [2.2, 4.0, 5.3], "RPBE": [2.3, 4.1, 5.3], "range": [1.1, 1.0, 0.8], "range_without_RPBE": [1.1, 1.0, 0.8]}}}, "in_rev-vdW-DF2": {"apart": {"CH3NCH2*": "C to 3 Mo; H to 1 Mo; N to 2 Mo", "O*": "O to 3 Mo", "CH3NCH*": "C to 3 Mo; N to 3 Mo", "OH*": "O to 3 Mo"}, "along_the_path": {"before": {"eV_against_the_top_on_the_structures_mesh": -1.05, "parting_C1–H2_Å": 1.13, "forming_H2–O9_Å": 2.27, "bonded": "C to 3 Mo; H to 1 Mo; N to 2 Mo; O to 3 Mo"}, "top": {"eV_against_the_top_on_the_structures_mesh": 0.0, "parting_C1–H2_Å": 1.54, "forming_H2–O9_Å": 1.22, "bonded": "C to 3 Mo; H to 1 Mo; N to 2 Mo; O to 3 Mo"}, "after": {"eV_against_the_top_on_the_structures_mesh": -0.52, "parting_C1–H2_Å": 2.84, "forming_H2–O9_Å": 0.97, "bonded": "C to 3 Mo; N to 2 Mo; O to 3 Mo"}}, "at_the_top": {"bonds_to_the_slab_Å": {"C1–Mo(s)": [2.23, 2.38, 2.48], "H2–Mo(s)": [1.97], "N4–Mo(s)": [2.06, 2.21], "O9–Mo(s)": [2.05, 2.18, 2.23]}, "own_bonds_Å": {"C1–H3": 1.1, "C1–N4": 1.45, "N4–C5": 1.47, "C5–H6": 1.1, "C5–H7": 1.1, "C5–H8": 1.1, "H2–O9": 1.22}, "bader_charge_e": -1.74, "bader_charges_e": {"C1": -0.34, "H2": 0.37, "H3": 0.04, "N4": -1.09, "C5": 0.32, "H6": 0.02, "H7": 0.02, "H8": 0.02, "O9": -1.1}, "work_function_eV": {"clean": 4.84, "with_it": 4.33}, "d_band_centre_of_the_bonded_atoms_when_clean_eV": -0.21, "largest_move_of_a_slab_atom_Å": 0.23, "wavenumbers_cm-1": "1385i 124 150 196 255 284 318 364 407 508 531 573 735 828 1043 1076 1090 1139 1186 1388 1417 1432 1489 2905 2931 2970 3001", "structure_Å": "C1 0.00 0.00 1.67; H2 0.12 -1.52 1.85; H3 -0.51 0.43 2.55; N4 1.45 0.06 1.74; C5 2.06 0.31 3.04; H6 1.91 -0.55 3.71; H7 3.14 0.48 2.91; H8 1.62 1.21 3.51; O9 0.75 -2.46 1.38; Mo(s) -1.45 1.19 0.04; Mo(s) -0.67 -1.38 0.04; Mo(s) 1.23 1.25 0.07; Mo(s) 2.23 -1.35 0.21; Mo(s) 0.37 -3.99 0.06"}}, "run_times": ["a search for a fragment's poses with the learned potential PET-MAD (72 atoms): 94 s on 16 vCPUs (AMD EPYC).", "a search for a step's saddles with the learned potential PET-MAD (73 atoms): 994 s on 16 vCPUs (AMD EPYC).", "rev-vdW-DF2 search for a saddle and its ends in our DFT code, with the learned potential PET-MAD choosing the steps, 2 runs (73 atoms): 294 to 3,121 s each on 16 vCPUs (AMD EPYC).", "rev-vdW-DF2 relaxation of a slab in our DFT code (64 atoms): 29 s on 16 vCPUs (AMD EPYC).", "rev-vdW-DF2 single point on a slab in our DFT code, with a search for lower electronic states, 3 runs (64 to 73 atoms): 19 to 245 s each on 16 vCPUs (AMD EPYC).", "r²SCAN+rVV10 single point on a slab in our DFT code, with a search for lower electronic states, 2 runs (64 to 73 atoms): 119 to 123 s each on 16 vCPUs (AMD EPYC).", "optB88-vdW single point on a slab in our DFT code, with a search for lower electronic states, 2 runs (64 to 73 atoms): 37 to 45 s each on 16 vCPUs (AMD EPYC).", "RPBE single point on a slab in our DFT code, with a search for lower electronic states, 2 runs (64 to 73 atoms): 32 to 36 s each on 16 vCPUs (AMD EPYC).", "searches for saddles and their ends with a learned potential, and not DFT (73 atoms): 14 s on one shared H100.", "rev-vdW-DF2 force constants of an adsorbate by finite differences in our DFT code, 2 runs (73 atoms): 343 to 378 s each on 16 vCPUs (AMD EPYC)."]}